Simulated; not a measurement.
{"formula": "LiSb3O4Br2", "space_group": "Amm2", "property": "orbital make-up of the electronic states", "method": {"name": "r²SCAN, with Löwdin's projections of the states", "program": "our DFT code", "known_error": "In our tests on 61 crystals, our DFT code and VASP agreed within 0.05 eV on a centre and 1 point on a share nine times in ten, but another choice of orbitals often changes a share by 10 to 60% of itself, and typically moves a centre by 0.1 eV, or by 0.3 for an early metal's d and 0.7 for a metal's p."}, "notes": ["Our DFT code projects the states on free atoms' orbitals, made orthogonal by Löwdin's method, and our own script averages over energy, so counts and shares are approximate.", "A shell's centre is the mean energy of the middle 80% of its filled states, over all its element's atoms, and its marks are the means around their 10% and 90% points. Its count includes its share of the bonds, so a formally empty shell has one too.", "What a shell has below the lowest energy that is counted, as in the 2s bands of N, O and F, is left out, so its count can be short.", "Energies are from the valence-band top, and states are counted down to −12 eV, or −17 for Sb 5s. A shell may have gaps between its marks, so its centre is a mean and needn't be a level. Weight in a distant band can pull a mark far out, and the centre too.", "The shares of the highest filled and the lowest empty state are means over any states that are degenerate with them. Those within 0.3 eV can differ, since a flatter band nearby can outweigh that state.", "The rest of the states lies in shells that aren't named, such as most elements' outer s, or in no orbital, as between the atoms. Most metals' empty p shells aren't projected on, so their neighbours' counts and shares take in part of that weight.", "These states are calculated without spin–orbit coupling, which would split Br 4p and Sb 5p.", "The remaining notes are on the crystal's structure and ground state.", "The gap in r²SCAN is typically 20 to 30% too narrow, by our tests."], "structure": {"cell": {"a": 5.343, "b": 5.354, "c": 12.328}, "sites": [["Li", "2a", 0, 0, 0], ["Sb", "2a", 0, 0, 0.3489], ["Sb", "2b", 0.5, 0, 0.5257], ["Sb", "2b", 0.5, 0, 0.8504], ["O", "8f", 0.2562, 0.243, 0.4358], ["Br", "2a", 0, 0, 0.6922], ["Br", "2b", 0.5, 0, 0.1808]], "relaxed_in": "r²SCAN", "starting_structure": "a calculated one, made by putting other elements into a structure from the Materials Project or the Crystallography Open Database and relaxing it with the learned potential PET-OMat"}, "values": {"filled_shells": {"Sb 5s": {"electrons_per_atom": 1.7, "centre_eV": -6.91, "lower_mark_eV": -10.0, "upper_mark_eV": -0.8}, "Sb 5p": {"electrons_per_atom": 1.5, "centre_eV": -4.39, "lower_mark_eV": -6.4, "upper_mark_eV": -1.6}, "O 2p": {"electrons_per_atom": 5.0, "centre_eV": -4.16, "lower_mark_eV": -7.8, "upper_mark_eV": -1.9}, "Br 4p": {"electrons_per_atom": 5.5, "centre_eV": -1.92, "lower_mark_eV": -3.9, "upper_mark_eV": -0.8}}, "shares_within_0.3_eV_of_the_valence_band_top_percent": {"Br 4p": 43, "O 2p": 24, "Sb 5s": 23, "Sb 5p": 7, "the rest": 1}, "shares_within_0.3_eV_of_the_conduction_band_bottom_percent": {"Sb 5p": 73, "Sb 5s": 5, "Br 4p": 4, "O 2p": 3, "the rest": 15}, "shares_of_the_highest_filled_state_percent": {"Br 4p": 42, "Sb 5s": 26, "O 2p": 25, "Sb 5p": 7, "the rest": 1}, "shares_of_the_lowest_empty_state_percent": {"Sb 5p": 73, "Sb 5s": 7, "O 2p": 3, "Br 4p": 2, "the rest": 15}}, "ground_state": {"method": "r²SCAN", "program": "our DFT code", "energy_above_hull_meV_per_atom": 20, "magnetic_order": "none"}, "run_times": {"this_property": ["Our DFT code, r²SCAN single point with density of states (10 atoms, 5×5×5 k-mesh, 11×11×11 k-mesh for the density of states): 21 s on 16 vCPUs (Intel Xeon)."]}}